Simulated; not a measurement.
{"formula": "LiFe(SO4)2", "space_group": "P2_1", "property": "magnetic ground state among collinear orders", "method": {"name": "r²SCAN+U (U = 2.5 eV on Fe)", "program": "dft", "known_error": "On oxides and halides with a U in our tests, it told rightly whether a magnet has a net moment or is an antiferromagnet in 158 of 184, missed measured ordered moments by 0.3 μB on average, and gave an order to 10 of 11 that really have none. Its competing phases and elements may have used any of our builds. Put on one zero, their energies agreed within 0.13 meV per atom in nine of ten, but about one magnetic run in fifty ended in another state."}, "notes": ["The moments are spins alone, and a site's is that within a sphere whose radius is about 0.4 of its atom's shortest bond.", "A label such as O1 counts that element's sites, in the structure's order.", "In our tests on oxides, the gap in r²SCAN with a U missed measured ones by 0.5 eV on average, and was about as often too wide as too narrow."], "caution": "Some of these results are doubtful; see the notes after them.", "values": {"magnetic_order": "antiferromagnetic", "kind_of_order_is_decided_in_this_method": true, "net_moment_μB_per_formula_unit": 0.0, "site_moments_μB": {"Fe": [4.06, -4.06], "O1": [0.06, -0.06], "O2": [0.06, -0.06], "O4": [0.05, -0.05], "O5": [0.05, -0.05], "O7": [0.06, -0.06], "O8": [0.07, -0.07]}, "list_of_orders": [{"order": "the ground state's order (spins opposed in none of the Fe–Fe pairs at 4.81 Å, all at 5.73 Å and none at 6.76 Å)", "energy_meV_per_magnetic_atom": -17.5}, {"order": "spins opposed in all of the Fe–Fe pairs at 4.81 Å, none at 5.73 Å and all at 6.76 Å", "energy_meV_per_magnetic_atom": -16.5}, {"order": "spins opposed in all of the Fe–Fe pairs at 4.81 Å, all at 5.73 Å and none at 6.76 Å", "energy_meV_per_magnetic_atom": -11.0}, {"order": "spins opposed in all of the Fe–Fe pairs at 4.81 Å, half at 5.73 Å and none at 6.76 Å", "energy_meV_per_magnetic_atom": -10.8}, {"order": "parallel spins", "energy_meV_per_magnetic_atom": 0}]}, "structure": {"cell": {"a": 4.812, "b": 8.405, "c": 6.758, "beta": 95.57}, "sites": [["Li", "2a", 0.1958, 0, 0.2808], ["Fe", "2a", 0.252, 0.0276, 0.7542], ["S", "2a", 0.2099, 0.7068, 0.0111], ["S", "2a", 0.2942, 0.348, 0.4886], ["O", "2a", -0.0028, 0.4028, 0.4574], ["O", "2a", 0.0661, 0.6687, 0.1911], ["O", "2a", 0.0824, 0.6335, 0.8334], ["O", "2a", 0.1971, 0.8843, 0.9896], ["O", "2a", 0.295, 0.1709, 0.5116], ["O", "2a", 0.4352, 0.4204, 0.6632], ["O", "2a", 0.4296, 0.3857, 0.3053], ["O", "2a", 0.4933, 0.1592, 0.9471]], "relaxed_in": "r²SCAN+U (U = 2.5 eV on Fe)", "starting_structure": "a calculated one from the Alexandria database"}, "ground_state": {"method": "r²SCAN+U", "program": "dft", "energy_above_hull_meV_per_atom": 10}, "notes_on_the_results": {"notes": ["By their coarse meshes of k-points, the list's energies can be several meV off.", "Spins are parallel out to 4.81 Å, and opposed in all of the Fe–Fe pairs at 5.73 Å and in all at 5.81 Å. The spins form alternating (010) layers, 4.2 Å apart.", "This is the lowest state found from 13 collinear starts. The list's distances and energies, per Fe, are from rougher runs with fewer k-points, on the structure relaxed from parallel spins. With the full k-points, and relaxed only where that promised a gain, this state lies 17.5 meV per Fe below parallel spins. Relaxing this order promised next to no gain, so its structure is the one to which the parallel start relaxed. The list leaves out further states, from −10.8 up."]}}